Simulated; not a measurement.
{"formula": "Au2BiAs", "space_group": "R-3m", "property": "electric field gradients and quadrupole couplings", "method": {"name": "r²SCAN", "program": "dft", "known_error": "These runs use's own PAW data, which differ from the ground state's."}, "notes": ["Spin–orbit coupling is left out, which can move the gradients at and beside Au and Bi. In our tests it moved some heavy elements' by next to nothing, and Bi's in Bi₂Se₃ by over half."], "caution": "Some of these results are doubtful; see the notes after them.", "structure": {"cell": {"a": 4.049, "c": 18.809}, "sites": [["Au", "6c", 0, 0, 0.2373], ["Bi", "3a", 0, 0, 0], ["As", "3b", 0, 0, 0.5]], "relaxed_in": "r²SCAN", "starting_structure": "a calculated one from the Alexandria database"}, "values": {"sites": {"Au": {"Vzz_1e21_V_per_m2": 3.82, "asymmetry": 0.0, "isotope": "197Au", "quadrupole_coupling_size_MHz": 50.6, "highest_NQR_line_MHz": 25.3}, "Bi": {"Vzz_1e21_V_per_m2": 4.13, "asymmetry": 0.0, "Vzz_axis": "along c", "isotope": "209Bi", "quadrupole_coupling_size_MHz": 42.1, "highest_NQR_line_MHz": 7.02}, "As": {"Vzz_1e21_V_per_m2": 1.62, "asymmetry": 0.0, "isotope": "75As", "quadrupole_coupling_size_MHz": 12.2, "highest_NQR_line_MHz": 6.1}}}, "ground_state": {"method": "r²SCAN", "program": "dft", "energy_above_hull_meV_per_atom": 105, "magnetic_order": "none"}, "notes_on_the_results": {"notes": ["The gradients are for atoms at rest. Vzz is the tensor's principal value of largest size. A coupling is the size of eQVzz/h, for the isotope's tabulated quadrupole moment Q (Stone, IAEA, INDC(NDS)-0833, 2021, and for Bi arXiv:2503.19488).", "By Löwdin's projections in the DFT code, Bi's p orbital along the axis of Vzz holds 1.02 electrons, and the two across it 1.04 each on average. These counts move charge from anions to cations, so they compare only between sites with like neighbours, and to about 0.03 electron. In our tests an imbalance of under 0.2 electron followed the gradient poorly.", "The gradient at Au is less sure than the known error says. Those of linear gold(I) were 11 to 38% too small, and those of square-planar gold(III) up to 1.9 mm/s off, most of all where the measured one is near zero.", "At Au and As, a coarser mesh of k-points may change the gradient by up to a quarter, or by 0.04 × 10²¹ V/m² where it is small."]}, "run_times": {"this_property": ["r²SCAN single point with electric field gradients (4 atoms, 12,544 k-points): 2.7 min on 4 vCPUs (Intel Xeon).", "r²SCAN single point with electric field gradients on a coarser k-mesh as a check (4 atoms, 5,324 k-points): 99 s on 4 vCPUs (Intel Xeon).", "r²SCAN single point (4 atoms, 2,704 k-points): 41 s on 4 vCPUs (Intel Xeon).", "Together these used 20 vCPU-minutes."]}}